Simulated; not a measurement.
{"formula": "SiB3", "space_group": "Imma", "property": "Seebeck coefficient against doping and temperature", "of": {"carriers": "electrons"}, "method": {"name": "Boltzmann equation at a constant relaxation time, on r²SCAN's bands with spin–orbit coupling", "program": "The DFT code and BoltzTraP2 26.3.1", "known_error": "In our only tests with gaps over 1 eV in r²SCAN, on three oxides and TiCoSb, whose gaps reach 2.2 eV, it fell short of all 14 measured coefficients, typically by a third."}, "notes": ["BoltzTraP2 interpolated the bands from 226 k-points that symmetry leaves distinct, and misses further points near the edges by about 2 meV.", "Each mass is that of one parabolic band with as many electrons and the same conductivity or Seebeck coefficient.", "The values without an axis are for grains of all orientations side by side.", "While one sign of carrier conducts, the coefficient depends on how the relaxation time changes with energy, and not on its length. The second set of values has scattering in proportion to the density of states, which in doped crystals missed measurements by more, nearly always falling short, and sometimes had the wrong sign.", "The highest power factor is sought among the dopings of 10¹⁷ to 10²¹ per cm³ that give the coefficient the carriers' own sign, and leave the Fermi level within 0.5 eV of the gap.", "Doping only moves the Fermi level in the static crystal's bands, which is crude at 10²¹ per cm³. Phonon drag and polarons are left out, and whether the crystal can be so doped or so heated isn't calculated.", "The remaining notes are on the crystal's structure and ground state.", "The gap in r²SCAN is typically 20 to 30% too narrow, by our tests."], "values": {"net_doping_per_cm3": [1e+18, 1e+19, 1e+20, 1e+21], "seebeck_coefficient_microvolt_per_K": {"300 K": [-514, -319, -146, -35], "600 K": [-612, -414, -224, -65], "900 K": [-660, -462, -267, -88]}, "seebeck_coefficient_with_scattering_by_density_of_states_microvolt_per_K": {"300 K": [-440, -247, -87, -39], "600 K": [-553, -356, -176, -61], "900 K": [-618, -421, -232, -74]}, "seebeck_coefficient_by_axis_microvolt_per_K": {"a": {"300 K": [-531, -337, -169, -41], "600 K": [-637, -440, -248, -72], "900 K": [-681, -483, -287, -95]}, "b": {"300 K": [-503, -307, -131, -30], "600 K": [-592, -394, -204, -58], "900 K": [-641, -443, -249, -81]}, "c": {"300 K": [-529, -334, -162, -36], "600 K": [-630, -433, -241, -68], "900 K": [-675, -477, -280, -92]}}, "conductivity_over_relaxation_time_1e18_per_ohm_m_s": {"300 K": [0.047, 0.46, 4.2, 29], "600 K": [0.039, 0.38, 3.7, 29], "900 K": [0.035, 0.34, 3.4, 29]}, "conductivity_over_relaxation_time_by_axis_1e18_per_ohm_m_s": {"a": {"300 K": [0.024, 0.24, 2.4, 25], "600 K": [0.024, 0.24, 2.4, 25], "900 K": [0.024, 0.24, 2.4, 24]}, "b": {"300 K": [0.083, 0.82, 7.1, 35], "600 K": [0.061, 0.6, 5.5, 35], "900 K": [0.05, 0.49, 4.7, 34]}, "c": {"300 K": [0.032, 0.32, 3.1, 29], "600 K": [0.031, 0.31, 3.0, 29], "900 K": [0.03, 0.3, 2.9, 28]}}, "undoped_seebeck_coefficient_microvolt_per_K": {"900 K": -147}, "undoped_seebeck_coefficient_with_scattering_by_density_of_states_microvolt_per_K": {"900 K": -252}, "undoped_seebeck_coefficient_by_axis_microvolt_per_K": {"a": {"900 K": 308}, "b": {"900 K": -829}, "c": {"900 K": -31}}, "undoped_conductivity_over_relaxation_time_1e18_per_ohm_m_s": {"900 K": 0.00069}, "undoped_conductivity_over_relaxation_time_by_axis_1e18_per_ohm_m_s": {"a": {"900 K": 0.00078}, "b": {"900 K": 0.00063}, "c": {"900 K": 0.00065}}, "undoped_carriers_of_each_sign_per_cm3": {"900 K": 1.2e+16}, "fermi_level_above_the_conduction_band_bottom_eV": {"300 K": [-0.09, -0.03, 0.05, 0.25], "600 K": [-0.24, -0.12, 0.01, 0.25], "900 K": [-0.41, -0.23, -0.04, 0.24]}, "conductivity_mass_in_electron_masses": {"300 K": [0.61, 0.61, 0.67, 0.96], "600 K": [0.73, 0.73, 0.77, 0.96], "900 K": [0.82, 0.82, 0.84, 0.99]}, "seebeck_mass_in_electron_masses": {"300 K": [1.2, 1.2, 1.3, 1.2], "600 K": [1.2, 1.3, 1.3, 1.1], "900 K": [1.2, 1.2, 1.2, 1.0]}, "highest_power_factor_over_relaxation_time_1e10_W_per_m_K2_s": {"300 K": 9.0, "600 K": 21, "900 K": 31}, "doping_at_that_power_factor_per_cm3": {"300 K": 1e+20, "600 K": 2e+20, "900 K": 4e+20}, "seebeck_coefficient_at_that_power_factor_microvolt_per_K": {"300 K": -134, "600 K": -157, "900 K": -166}, "gap_of_these_bands_eV": 1.54}, "structure": {"cell": {"a": 8.364, "b": 12.555, "c": 6.205}, "sites": [["Si", "8h", 0, 0.1546, 0.0025], ["Si", "8i", 0.2315, 0.25, 0.5637], ["B", "8h", 0, 0.0691, 0.7287], ["B", "8h", 0, 0.0744, 0.2764], ["B", "16j", 0.1107, 0.1126, 0.5027], ["B", "16j", 0.1749, 0.0016, 0.3447]], "relaxed_in": "r²SCAN", "starting_structure": "a calculated one from the Materials Project"}, "ground_state": {"method": "r²SCAN", "program": "dft", "energy_above_hull_meV_per_atom": 0, "magnetic_order": "none"}, "notes_on_the_results": {"notes": ["The bands have a gap of 1.54 eV, against a gap of 1.54 eV without spin–orbit coupling.", "Within 0.3 eV of their bottom, the conduction bands have minima at a point near k = (0, 0.42, 0) (2 valleys). Here k is in the reciprocal axes of the conventional cell. Valleys with a barrier of under 15 meV between them count as one.", "The undoped values hang on the gap, and the coefficient above all on the assumption that electrons and holes have the same relaxation time. At 900 K they hold only for a perfect crystal, since a real one's defects can outnumber so few carriers. At 300 and 600 K the gap is too wide for the sums to give them."]}, "run_times": {"this_property": ["r²SCAN+SOC single point with band energies, 3 runs (32 atoms, 32 k-points): from 76 s (bands at 30 k-points) to 2.6 min (bands at 111 k-points) on 16 vCPUs (AMD EPYC), summing to 6.5 min.", "BoltzTraP2, band interpolation and Boltzmann transport (32 atoms, 13 bands, 226 irreducible k-points): 6 s on 4 vCPUs (AMD EPYC).", "BoltzTraP2, band interpolation and search for valleys (32 atoms, 13 bands, 226 irreducible k-points): 3 s on 4 vCPUs (AMD EPYC).", "Together these used 1.8 vCPU-hours."]}}